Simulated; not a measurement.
{"formula": "K2Ag4S3", "space_group": "C2/m", "property": "lattice thermal conductivity", "of": {"temperature_K": 600}, "method": {"name": "the phonons' Boltzmann equation with three-phonon, four-phonon and isotope scattering, and wave-like tunnelling between branches, on forces from r²SCAN", "program": "The DFT code, phono3py 4.13 and FourPhonon 1.3, with our own scripts for the force constants", "known_error": "In our tests near 300 K, some in PBEsol, crystals that were too anharmonic for this method or had imaginary modes came out at 0.3 to 4 times the measured value."}, "notes": ["An element's sites are numbered in the order in which the structure lists them.", "Wavevectors q are in the reciprocal axes of the conventional cell.", "The remaining notes are on the crystal's structure and ground state.", "r²SCAN puts Cu's and Ag's filled d levels too high, so such a compound's gap is typically 0.6 to 1.1 eV too narrow, and can close."], "caution": "Some of these results are doubtful; see the notes after them.", "values": {"conductivity_W_per_m_K": null}, "structure": {"cell": {"a": 17.573, "b": 4.265, "c": 11.586, "beta": 108.25}, "sites": [["K", "4i", 0.1679, 0, 0.3404], ["K", "4i", 0.3134, 0, 0.1587], ["Ag", "4i", 0.092, 0, 0.0111], ["Ag", "4i", 0.0888, 0, 0.5848], ["Ag", "4i", 0.4777, 0, 0.8677], ["Ag", "4i", 0.4868, 0, 0.6223], ["S", "4i", 0.0332, 0, 0.7753], ["S", "4i", 0.3378, 0, 0.886], ["S", "4i", 0.354, 0, 0.4595]], "relaxed_in": "r²SCAN", "starting_structure": "a measured one from the Crystallography Open Database"}, "ground_state": {"method": "r²SCAN", "program": "dft", "energy_above_hull_meV_per_atom": 0, "magnetic_order": "none"}, "notes_on_the_results": {"notes": ["The conductivity isn't settled, since in displacements as large as thermal motion's at 600 K the cubic forces are 44.9% of the harmonic ones, and we trust force constants of the lattice at rest only up to 30%. The fitted force constants give no imaginary phonon.", "Its phonons' widths are on average 48.7% of their frequencies, counting none as over 100%, where we trust this perturbation theory only up to 8%. Without four-phonon scattering, whose calculated rates are unsure once they are so high, the mean width would be 25.3%. The solution itself came to 0.25 W/(m K), as a mean over directions. That and the figures below may be far off, and count as no values. In our tests, crystals that were too anharmonic mostly came out at 0.4 to 0.9 times their measured conductivities, but CuI at 4 times. The force constants were fitted to the forces in 78 randomly displaced supercells, with Born charges found by perturbation theory with r²SCAN.", "By direction, the solution came to 0.21 W/(m K) along a, 0.31 along b and 0.25 along c, and its principal values are 0.20, 0.25 and 0.31. The lowest lies 12° from the normal to b and c.", "The heat capacity is 1.79 MJ/(m³ K). In displacements as large as classical thermal motion's, the cubic forces are 45% of the harmonic ones. The strongest bonds set that figure, which says little of a loosely held atom. Over all the modes, most of which carry little heat, the phonons' widths are on average 48.7% of their frequencies, and would be 25.3% without four-phonon scattering. Four-phonon collisions make 41% of the scattering of those that carry the heat.", "Half of the heat is carried by phonons below 22 cm⁻¹, and nine tenths below 188, in a spectrum that reaches 290. Half is carried by free paths of over 1.7 nm, in modes that hold 0.38% of the heat capacity. Half is carried by phonons that are faster than 1.5 km/s, and half by those that live longer than 1.2 ps. These medians follow whichever modes still carry the heat, so more scattering can raise them.", "By frequency, in steps of 25 cm⁻¹ from zero, the shares of the heat are 58, 13, 3, 5, 4, 3, 2, 4 and 4%, with 4% above 225. By branch, counted from the lowest at each wavevector, the first 6 carry 19, 35, 9, 2, 2 and 2%, and the other 48 together 31%.", "These are the 8 modes with the largest shares of the heat on this mesh of 390 wavevectors, each with its number of equivalent wavevectors, its frequency, speed and lifetime, and their joint share: branch 2 at q = (0, 0, 1/5), ×2, 11 cm⁻¹, 1.8 km/s, 10 ps, 5.7%; branch 3 at q = (0, 0, 1/5), ×2, 21 cm⁻¹, 3.2 km/s, 2.6 ps, 5.1%; branch 2 at q = (1/3, 0, 0), ×2, 11 cm⁻¹, 1.6 km/s, 9.6 ps, 5.0%; branch 2 at q = (0, 1/13, 1/5), ×4, 17 cm⁻¹, 1.9 km/s, 3.8 ps, 4.3%; branch 2 at q = (1/3, 1/13, 0), ×4, 16 cm⁻¹, 1.7 km/s, 3.2 ps, 3.0%; branch 1 at q = (0, 0, 1/5), ×2, 10 cm⁻¹, 1.6 km/s, 5.7 ps, 2.7%; branch 1 at q = (0, 1/13, 1/5), ×4, 13 cm⁻¹, 1.5 km/s, 3.3 ps, 2.5%; branch 2 at q = (1/3, 1/13, −1/5), ×4, 19 cm⁻¹, 1.8 km/s, 2.3 ps, 2.4%. The modes nearest Γ also stand for the longer waves that the mesh misses, so their shares, and those of the lowest frequencies, depend on the mesh. The four-phonon rates are sampled at random, so the lifetime and share of a mode that is scattered mostly that way can be far off.", "It would be 23% higher without four-phonon scattering, the same with one isotope of each element, and the same by relaxation times. Tunnelling between modes gives 81% of it, or 0.20 W/(m K), which is left out of the shares of the heat above. Our own correction for the longest sound waves, which phono3py's mesh samples poorly, gives 3% of the conductivity. In grains of 100 nm, whose walls scatter every phonon, it is 0.25 W/(m K), or 100% as much. That includes 0.20 W/(m K) of tunnelling, which was calculated again with the walls' scattering added to the modes' widths. Of the heat in those grains, tunnelling aside, half is carried below 23 cm⁻¹ and nine tenths below 190, and the lowest three branches carry 62%. With tunnelling, the conductivity within such a grain is 0.21 W/(m K) along a, 0.31 along b and 0.24 along c. Tunnelling isn't calculated again for the mean values without four-phonon scattering and with one isotope of each element, but is held at 0.20 W/(m K).", "By the fitted force constants, the lowest optical mode at Γ is 25 cm⁻¹, moving the atoms mostly along b, with 88% of its kinetic energy on Ag (48% on Ag4 and 39% on Ag2) and 11% on S (11% on S3); and the lowest mode of the waves that double the cell, at q = (1/2, 1/2, 0), is 17 cm⁻¹, with 95% of its kinetic energy on Ag (53% on Ag2 and 41% on Ag4). Under 40 cm⁻¹ the fit can be off by tens of cm⁻¹, and can hide a weak instability. A mode can be low because its atoms are heavy, so these shares needn't show which atom is held most loosely.", "At 600 K its phonons are strongly damped. Heat then also shifts their frequencies, which is left out, and can change the value by a third or more.", "A separate calculation of its harmonic spectrum, by frozen waves, found no imaginary mode at its own wavevectors."]}, "run_times": {"this_property": ["Drawing of randomly displaced supercells: 2 s on 4 vCPUs (AMD EPYC).", "r²SCAN single point, 82 runs: from 16 s (54 atoms, 12 k-points) to 3.7 min (90 atoms, 24 k-points) on 16 vCPUs, summing to 2.0 h.", "r²SCAN DFPT permittivity and Born charges with their ground state (18 atoms, 120 k-points, further k-points of its own for the field's response): 4.6 min on 16 vCPUs (Intel Xeon).", "phono3py and FourPhonon, phonon Boltzmann transport with three-phonon scattering and randomly sampled four-phonon processes, after a fit of force constants to given forces (18 atoms, 390 three-phonon q-points): 5.8 min on 16 vCPUs (AMD EPYC).", "Together these used 35 vCPU-hours."]}}